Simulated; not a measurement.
{"formula": "Li2In2SiS6", "space_group": "Cc", "property": "effective masses", "method": {"name": "r²SCAN without spin–orbit coupling or phonons, as the bare bands' conductivity masses, averaged over each edge's carriers at 300 K", "program": "The DFT code and BoltzTraP2 26.3.1", "known_error": "In our tests against HSE06 with spin–orbit coupling, r²SCAN's mean masses were 8% off for the electrons of 12 semiconductors and 13% off for the holes of nine, which were mostly too light."}, "notes": ["A carrier's mass is the harmonic mean over directions.", "The distance to the next band is the least at one k-point, among the states within 0.1 eV of the edge.", "The remaining notes are on the crystal's structure and ground state.", "The gap in r²SCAN is typically 20 to 30% too narrow, by our tests."], "values": {"electron_mass_mₑ": 0.45, "electron_masses_by_direction_mₑ": {"at 9° from the normal to the ab plane": 0.39, "at 9° from a": 0.46, "along b": 0.5}, "electron_density_of_states_mass_mₑ": 0.43, "effective_density_of_conduction_states_at_300_K_per_cm3": 7.1e+18, "conduction_bottom_at": "Γ", "distance_to_the_next_conduction_band_eV": 0.43, "hole_mass_mₑ": 1.5, "hole_masses_by_direction_mₑ": {"at 18° from a": 1.2, "along b": 1.4, "at 18° from the normal to the ab plane": 2.3}, "hole_density_of_states_mass_mₑ": 1.7, "effective_density_of_valence_states_at_300_K_per_cm3": 5.7e+19, "valence_top_at": "Γ", "distance_to_the_next_valence_band_eV": 0.0}, "structure": {"cell": {"a": 12.17, "b": 7.077, "c": 12.15, "beta": 110.04}, "sites": [["Li", "4a", 0, 0.101, 0], ["Li", "4a", 0.2082, 0.2937, 0.6599], ["In", "4a", 0.0218, 0.4022, 0.3093], ["In", "4a", 0.344, 0.0694, 0.0046], ["Si", "4a", 0.2741, 0.2322, 0.2483], ["S", "4a", 0.0159, 0.2545, 0.4916], ["S", "4a", 0.2007, 0.2563, 0.0638], ["S", "4a", 0.2065, 0.0142, 0.7998], ["S", "4a", 0.2259, 0.4768, 0.3226], ["S", "4a", 0.3953, 0.2293, 0.6189], ["S", "4a", 0.4587, 0.2428, 0.3046]], "relaxed_in": "r²SCAN", "starting_structure": "a measured one from the Crystallography Open Database"}, "ground_state": {"method": "r²SCAN", "program": "dft", "energy_above_hull_meV_per_atom": 0, "magnetic_order": "none"}, "run_times": {"this_property": ["r²SCAN single point with band energies, 6 runs (22 atoms, 24 k-points): from 14 s (bands at 34 k-points) to 71 s (bands at 258 k-points) on 16 vCPUs (AMD EPYC), summing to 4.8 min.", "BoltzTraP2, band interpolation and Boltzmann transport (22 atoms, 9 bands, 553 irreducible k-points): 16 s on 4 vCPUs (AMD EPYC).", "Together these used 79 vCPU-minutes."]}}